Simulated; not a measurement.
{"formula": "Cu4Zn4Ga", "space_group": "I4/mmm", "property": "relaxed structure and formation energy", "method": {"name": "r²SCAN", "program": "dft", "known_error": "On alloys and other crystals with few anions or none in our tests, it missed measured formation enthalpies by 0.05 eV per atom and volumes by 1.5% on average. Its competing phases and elements may have used any of our builds. Put on one zero, their energies agreed within 0.13 meV per atom in nine of ten, but about one magnetic run in fifty ended in another state."}, "notes": ["A learned potential took the relaxation's first steps, and DFT finished it. No distortion of lower symmetry was looked for, except any that an order of spins or orbitals brings, so the crystal may be unstable against one.", "The hull is built from a list of measured and predicted phases of these elements, in the same method. Most of those were relaxed by a learned potential and then loosely by DFT, which in a few left the potential's cell as it was.", "In our tests the cohesive energies of 22 transition metals missed by 0.4 eV per atom on average, and a compound carries its elements' errors in proportion.", "The states at the Fermi level are averaged over about 0.1 eV.", "The formation energy is relative to fcc Cu, hcp Zn and α-Ga.", "Our list of phases has no other structure of this formula, so none was compared."], "structure": {"cell": {"a": 7.827, "c": 3.764}, "sites": [["Cu", "8i", 0.3357, 0, 0], ["Zn", "8h", 0.3297, 0.3297, 0], ["Ga", "2a", 0, 0, 0]], "relaxed_in": "r²SCAN", "before_relaxation": {"source": "a calculated one from the Alexandria database", "space_group": "I4/mmm", "cell": {"a": 7.858, "c": 3.914}, "sites": [["Cu", "8i", 0.3362, 0, 0], ["Zn", "8h", 0.3296, 0.3296, 0], ["Ga", "2a", 0, 0, 0]]}}, "values": {"formation_energy_eV_per_atom": -0.052, "energy_above_hull_meV_per_atom": 72, "cohesive_energy_eV_per_atom": 2.75, "band_gap_eV": 0.0, "states_at_fermi_level_per_eV_per_atom": 0.23, "unenhanced_sommerfeld_coefficient_mJ_per_K2_per_mol_of_atoms": 0.53, "density_g_per_cm3": 8.43, "volume_Å3_per_atom": 12.81, "magnetic_order": "none", "dimensions_of_bonding": 3, "is_polar": false, "nearest_neighbours_Å": {"Cu–Cu": 2.57, "Zn–Zn": 2.58, "Cu–Ga": 2.63}, "neighbours": {"Cu": "5 Cu (1 at 2.57 and 4 at 2.62 Å), 6 Zn (2 at 2.58 and 4 at 2.64 Å) and 1 Ga at 2.63 Å [cuboctahedron]", "Zn": "4 Zn (2 at 2.58 and 2 at 2.67 Å), 6 Cu (2 at 2.58 and 4 at 2.64 Å) and 2 Ga at 2.66 Å [cuboctahedron]", "Ga": "4 Cu at 2.63 Å and 8 Zn at 2.66 Å [cuboctahedron]"}, "shortest_distances_of_other_pairs_Å": {"Ga–Ga": 3.76}, "lowest_mixture_of_other_formulas": [{"formula": "Cu5Zn8", "space_group": "I-43m", "share_of_atoms": 0.722, "formation_energy_eV_per_atom": -0.126, "structure_is_from": "the Materials Project"}, {"formula": "Cu10Ga7", "space_group": "C2/m", "share_of_atoms": 0.246, "formation_energy_eV_per_atom": -0.121, "structure_is_by_analogy": true}, {"formula": "Cu9Ga4", "space_group": "P-43m", "share_of_atoms": 0.031, "formation_energy_eV_per_atom": -0.118, "structure_is_from": "the Materials Project"}], "energy_above_that_mixture_meV_per_atom": 72}, "notes_on_the_results": {"notes": ["No lower state came from starting with parallel spins."]}, "run_times": {"relaxation_and_ground_state": ["The learned potential PET-MAD, first guess at the structure, which DFT may not use (9 atoms): 11 s on 4 vCPUs (AMD EPYC).", "r²SCAN single point, 5 runs (9 atoms): from 11 s (320 k-points, light settings) to 30 s (1,029 k-points) on 4 vCPUs (Intel Xeon), summing to 85 s.", "r²SCAN relaxation (9 atoms, 320 k-points, 5 steps): 31 s on 4 vCPUs (Intel Xeon).", "r²SCAN relaxation (9 atoms, 1,029 k-points, 5 steps): 22 s on 16 vCPUs (Intel Xeon).", "r²SCAN single point with band energies (9 atoms, 375 k-points, bands at 229 k-points): 5 s on 16 vCPUs (AMD EPYC).", "Together these used 16 vCPU-minutes."]}}